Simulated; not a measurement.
{"formula": "Pr4Ni7In8", "space_group": "Cmmm", "property": "relaxed structure and formation energy", "method": {"name": "r²SCAN", "program": "our DFT code", "known_error": "On compounds of trivalent lanthanides with 4f in the core in our tests, it missed measured volumes by 1.5% and five formation enthalpies by 0.1 eV per atom on average. Its competing phases and elements may have used any of our builds. Put on one zero, their energies agreed within 0.13 meV per atom in nine of ten, but about one magnetic run in fifty ended in another state."}, "notes": ["A learned potential took the relaxation's first steps, and DFT finished it. No distortion of lower symmetry was looked for, except any that an order of spins or orbitals brings, so the crystal may be unstable against one.", "The hull is built from a list of measured and predicted phases of these elements, in the same method. Most of those were relaxed by a learned potential and then loosely by DFT, which in a few left the potential's cell as it was.", "The states at the Fermi level are averaged over about 0.1 eV.", "A label such as Pr1 counts that element's sites, in the structure's order.", "The formation energy is relative to double hcp Pr, ferromagnetic fcc Ni and tetragonal In.", "Our list of phases has no other structure of this formula, so none was compared.", "Pr is calculated as trivalent, with its 4f electrons held in the core, so their moment and levels are left out. Its PAW file is pslibrary's, regenerated with an added f projector that was set by agreement with VASP.", "Holding 4f in the core leaves false steps in formation energy from one lanthanide to the next. The energy above the hull mostly cancels these steps. A frozen 4f shell overstates the lanthanides' contraction."], "values": {"formation_energy_eV_per_atom": -0.442, "energy_above_hull_meV_per_atom": 2, "band_gap_eV": 0.0, "states_at_fermi_level_per_eV_per_atom": 0.51, "unenhanced_sommerfeld_coefficient_mJ_per_K2_per_mol_of_atoms": 1.19, "density_g_per_cm3": 8.2, "volume_Å3_per_atom": 20.18, "magnetic_order_without_4f_moments": "none", "dimensions_of_bonding": 3, "is_polar": false, "nearest_neighbours_Å": {"Ni–Ni": 2.39, "Ni–In": 2.48, "Pr–Ni": 2.84}, "neighbours": {"Pr1": "6 Ni (2 at 2.84 and 4 at 3.41 Å, the nearest two 54° apart) and 8 In (2 at 3.40, 4 at 3.41 and 2 at 3.46 Å)", "Pr2": "10 Ni (2 at 3.11, 4 at 3.19 and 4 at 3.28 Å) and 8 In at 3.31 to 3.54 Å", "Pr3": "3 Ni (1 at 2.84 and 2 at 3.14 Å) and 10 In at 3.31 to 3.52 Å", "Ni1": "4 Ni at 2.55 Å, 4 In (2 at 2.70 and 2 at 2.83 Å) and 2 Pr at 3.11 Å", "Ni2": "1 Ni at 2.39 Å, 5 In (1 at 2.61, 2 at 2.66 and 2 at 2.89 Å) and 3 Pr (1 at 2.84 and 2 at 3.19 Å)", "Ni3": "4 Ni (1 at 2.39, 2 at 2.55 and 1 at 2.59 Å), 3 In (1 at 2.48 and 2 at 2.65 Å) and 3 Pr (1 at 2.84 and 2 at 3.28 Å)", "Ni4": "5 In (2 at 2.59, 1 at 2.64 and 2 at 2.67 Å), 1 Ni at 2.79 Å and 4 Pr (2 at 3.14 and 2 at 3.41 Å)", "In1": "8 Ni (4 at 2.48 and 4 at 2.83 Å) and 4 Pr at 3.33 Å", "In2": "4 Ni at 2.67 Å, 4 In at 3.01 Å and 4 Pr at 3.46 Å", "In3": "2 Ni at 2.61 Å (102° apart), 6 In (2 at 3.06 and 4 at 3.18 Å) and 4 Pr (2 at 3.52 and 2 at 3.54 Å) [cuboctahedron]", "In4": "4 Ni at 2.59 Å, 4 In (2 at 3.01 and 2 at 3.29 Å) and 4 Pr (2 at 3.31 and 2 at 3.40 Å)", "In5": "2 Ni at 2.67 Å (63° apart), 6 In (2 at 3.06, 2 at 3.25 and 2 at 3.29 Å) and 4 Pr at 3.34 Å [distorted cuboctahedron]", "In6": "2 Ni at 2.66 Å (110° apart), 5 In at 3.09 to 3.25 Å and 5 Pr (2 at 3.39, 2 at 3.44 and 1 at 3.53 Å)", "In7": "6 Ni at 2.64 to 2.89 Å, 1 In at 3.09 Å and 5 Pr (1 at 3.31, 2 at 3.32 and 2 at 3.41 Å)"}, "lowest_mixture_of_other_formulas": [{"formula": "Pr5Ni6In11", "space_group": "Cmmm", "share_of_atoms": 0.792, "formation_energy_eV_per_atom": -0.494, "structure_is_from": "the Materials Project"}, {"formula": "PrNi5In", "space_group": "P6_3/mmc", "share_of_atoms": 0.174, "formation_energy_eV_per_atom": -0.257, "structure_is_by_analogy": true}, {"formula": "PrNi5", "space_group": "P6/mmm", "share_of_atoms": 0.033, "formation_energy_eV_per_atom": -0.221, "structure_is_from": "the Materials Project"}], "energy_above_that_mixture_meV_per_atom": 2}, "structure": {"cell": {"a": 14.662, "b": 24.032, "c": 4.353}, "sites": [["Pr", "4g", 0.3168, 0, 0], ["Pr", "4j", 0, 0.105, 0.5], ["Pr", "8p", 0.1714, 0.3235, 0], ["Ni", "4h", 0.1235, 0, 0.5], ["Ni", "8p", 0.1387, 0.153, 0], ["Ni", "8p", 0.1445, 0.0538, 0], ["Ni", "8q", 0.095, 0.4051, 0.5], ["In", "2a", 0, 0, 0], ["In", "2c", 0.5, 0, 0.5], ["In", "4i", 0, 0.2211, 0], ["In", "4i", 0, 0.4133, 0], ["In", "4j", 0, 0.3104, 0.5], ["In", "8q", 0.1582, 0.2155, 0.5], ["In", "8q", 0.2251, 0.0936, 0.5]], "relaxed_in": "r²SCAN", "before_relaxation": {"source": "a calculated one from the Materials Project", "space_group": "Cmmm", "cell": {"a": 14.716, "b": 24.088, "c": 4.357}, "sites": [["Pr", "4g", 0.3159, 0, 0], ["Pr", "4j", 0, 0.106, 0.5], ["Pr", "8p", 0.1718, 0.3231, 0], ["Ni", "4h", 0.1221, 0, 0.5], ["Ni", "8p", 0.1379, 0.1538, 0], ["Ni", "8p", 0.1435, 0.0543, 0], ["Ni", "8q", 0.0954, 0.4052, 0.5], ["In", "2a", 0, 0, 0], ["In", "2c", 0.5, 0, 0.5], ["In", "4i", 0, 0.2228, 0], ["In", "4i", 0, 0.4135, 0], ["In", "4j", 0, 0.3102, 0.5], ["In", "8q", 0.1582, 0.216, 0.5], ["In", "8q", 0.2247, 0.094, 0.5]]}}, "notes_on_the_results": {"notes": ["The relaxed crystal is itself among the listed phases, one from the Materials Project, and the Materials Project or the COD lists a sample in its space group.", "No lower state came from starting with parallel or opposed spins."]}, "run_times": {"relaxation_and_ground_state": ["The learned potential PET-OMat, first guess at the structure, which DFT may not use (38 atoms): 11 s on 4 vCPUs (AMD EPYC).", "Our DFT code, r²SCAN single point, 12 runs: from 33 s to 3.9 min (both of those: 38 atoms, 48 k-points, spin-polarised, light settings) on 16 vCPUs (Intel Xeon), summing to 15 min.", "Our DFT code, r²SCAN relaxation (38 atoms, 56 k-points, 5 steps): 61 s on 16 vCPUs (Intel Xeon).", "Our DFT code, r²SCAN single point with band energies (38 atoms, 81 k-points, bands at 75 k-points): 1.7 min on 16 vCPUs (Intel Xeon).", "Together these used 4.8 vCPU-hours."]}}